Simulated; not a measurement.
{"formula": "Rb2MnBr4", "space_group": "I4/mmm", "property": "magnetic ground state among collinear orders", "method": {"name": "r²SCAN+U+rVV10 (U = 1.7 eV on Mn)", "program": "dft", "known_error": "On oxides and halides with a U in our tests, it told rightly whether a magnet has a net moment or is an antiferromagnet in 158 of 184, missed measured ordered moments by 0.3 μB on average, and gave an order to 10 of 11 that really have none. Its competing phases and elements may have used one too. Put on one zero, their energies agreed within 0.13 meV per atom in nine of ten, but about one magnetic run in fifty ended in another state."}, "notes": ["The moments are spins alone, and a site's is that within a sphere whose radius is about 0.4 of its atom's shortest bond.", "In our tests on five chlorides and bromides, the gap in r²SCAN with a U was up to 1.5 eV too narrow."], "caution": "Some of these results are doubtful; see the notes after them.", "values": {"magnetic_order": "antiferromagnetic", "kind_of_order_is_decided_in_this_method": true, "net_moment_μB_per_formula_unit": 0.0, "site_moments_μB": {"Mn": [4.51, -4.51]}, "list_of_orders": [{"order": "the ground state's order (spins opposed in all of the Mn–Mn pairs at 5.31 Å and half at 9.23 Å)", "energy_meV_per_magnetic_atom": -29}, {"order": "spins opposed in half of the Mn–Mn pairs at 5.31 Å and half at 9.23 Å", "energy_meV_per_magnetic_atom": -16.7}, {"order": "spins opposed in none of the Mn–Mn pairs at 5.31 Å and all at 9.23 Å", "energy_meV_per_magnetic_atom": -0.1}, {"order": "parallel spins", "energy_meV_per_magnetic_atom": 0}]}, "structure": {"cell": {"a": 5.307, "c": 16.857}, "sites": [["Rb", "4e", 0, 0, 0.3596], ["Mn", "2a", 0, 0, 0], ["Br", "4c", 0, 0.5, 0], ["Br", "4e", 0, 0, 0.1596]], "relaxed_in": "r²SCAN+U+rVV10 (U = 1.7 eV on Mn)", "starting_structure": "a calculated one from the Materials Project"}, "ground_state": {"method": "r²SCAN+U+rVV10", "program": "dft", "energy_above_hull_meV_per_atom": 10}, "notes_on_the_results": {"notes": ["By their coarse meshes of k-points, the list's energies can be several meV off.", "Spins are opposed in all of the Mn–Mn pairs at 5.31 Å and in none at 7.51 Å. The spins form alternating (110) layers, 3.8 Å apart. The pairs that Br bridges at over 140° are Mn–Br–Mn at 5.31 Å (180°), all opposed.", "This is the lowest state found from four collinear starts. The list's distances and energies, per Mn, are from rougher runs with fewer k-points, on the structure relaxed from parallel spins. With the full k-points, and relaxed only where that promised a gain, this state lies 29 meV per Mn below parallel spins. Relaxing this order promised next to no gain, so its structure is the one to which the parallel start relaxed."]}}